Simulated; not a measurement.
{"material": "amorphous SiO₂/largely crystalline HfO₂ with an oxide layer of 50% P and 50% Zr", "family": "dipole layers between amorphous silica and largely crystalline hafnia", "design": {"dopant": "Zr", "codopant": "P", "share": 50}, "added_cations_1e14_per_cm2": {"P": 3.63, "Zr": 3.63}, "method": "Learned potentials made this structure. NEP89 quenched the two films, and PET-MAD relaxed them, and then, with every mass set to 25 u, melted the middle of the stack at 5000 K, held it at 3200 K for 4.5 ps, cooled it to 1400 K in 9 ps and then to 100 K, and relaxed it. r²SCAN at 500 eV (PAW, Γ point, dipole correction) then relaxed it for up to 12 steps, towards 0.12 eV/Å. Atoms tagged 0 stayed where the potentials put them, and those tagged 2 moved as one body. The undoped stacks' and crystalline oxides' values were calculated beforehand in the DFT code, with the same PAW files. A threshold shift is the vacuum step of a blank, which is the same stack with a layer of HfO₂, less this stack's. In trials with P alone, no chain of bonds joined the silica to the hafnia in 3 of 16 cells. The shift of such a cell is that of two separate faces with the oxide between them, and not of a bonded gate stack.", "check_against_measurements": "This method missed its check: for six elements, differences between mean shifts were 0.32 V off, where 0.25 was allowed and predicting no change gives 0.44. That supports a large change's direction, and not its size. The other quantities are unchecked. No measured shift was compared for P. No measured shift was compared for Zr.", "limits": "There is no silicon channel, gate metal or fixed charge, and the layer was put at the interface by hand. The potentials have no explicit long-range electrostatics. PET-MAD's energies favour large dipoles more than r²SCAN's do, so it probably exaggerates differences between layers. The slab's free faces can set its gap. The melt's height is fixed by an assumed volume for each oxide, which the added thickness mostly repeats.", "note": "This is one small glass. Its step scatters from glass to glass by 0.6 to 1.2 V, depending on the layer, so only the mean of many is a prediction. A state's shares are as the DFT code divides it among the atoms, and another division would give other shares.", "zero_of_the_shifts": "The blank only adds HfO₂ to HfO₂, which should shift nothing, yet its vacuum step lies 0.26 ± 0.05 V from that of the stack with no layer, for an unknown cause. So the zero of these shifts is unsure by about that much, and those from the blank were mostly more negative than the measured ones.", "threshold_shift_of_all_cells_V": {"mean": -0.347, "standard_error": 0.082, "cells": 127, "mean_from_the_stack_with_no_layer": -0.082}, "r2SCAN": {"vacuum_step_hafnia_less_silica_eV": 0.111, "slab_gap_eV": 3.334, "highest_filled_state_shares": {"O": 0.95, "Si": 0.0, "Hf": 0.05, "Zr": 0.0, "P": 0.0}, "lowest_empty_state_shares": {"O": 0.34, "Si": 0.02, "Hf": 0.03, "Zr": 0.6, "P": 0.02}, "threshold_shift_V": -1.087, "largest_force_left_eV_per_angstrom": 0.114, "dopants": {"P": {"effective_coordination_number": 3.97, "oxygen_bond_angstrom": 1.541, "share_of_its_oxygens_on_Si": 0.12, "share_of_its_oxygens_on_Hf": 0.56}, "Zr": {"effective_coordination_number": 4.64, "oxygen_bond_angstrom": 2.041, "share_of_its_oxygens_on_Si": 0.16, "share_of_its_oxygens_on_Hf": 0.58}}, "Si_O_Si_bridges": 45, "oxygens_on_one_Si": 6, "O_O_bonds": 0}, "structure_from_the_learned_potentials": {"cell_angstrom": [10.5, 10.5, 30.0], "elements": "O O O O O O Si O Si Si Si O O O O O Si Si Si O O O O O O Si Si Si O O O Si O O O O Si O O O O Si O O O O Si Si O O Si Si O O Si O O O O O Si Si Si Si O O O Si O O O Si O O Hf O O Hf O Hf O O O Hf O Hf O O O O Hf O Hf Hf Hf Hf O O O O O O Hf O O O Hf O Hf O O O O Hf O O Hf Hf O O O Hf O O Hf O Hf O O O Hf Hf O O O Hf Hf O O O O Hf O O O Zr O O O P Zr P O Zr O O O O P O O O O O O O P O Zr O", "tags": "10111001101101000101001001100010000101111001000010001111001111100101010121112212222122111221211121121122211112112222121221122112211122122111222111111111111111111111111111", "positions_angstrom": [[7.628, 2.568, 9.866], [5.072, 6.774, 6.509], [5.873, 5.703, 9.736], [8.013, 4.343, 11.74], [1.067, 8.221, 11.993], [7.881, 7.636, 6.172], [1.552, 8.604, 6.515], [6.038, 8.273, 10.648], [4.251, 5.601, 9.792], [4.148, 9.952, 6.347], [8.276, 0.11, 11.661], [3.891, 6.953, 10.711], [2.979, 3.093, 6.416], [4.04, 1.12, 13.011], [3.766, 5.393, 8.239], [9.77, 1.144, 8.604], [4.413, 2.364, 6.648], [4.761, 8.024, 11.579], [8.202, 1.289, 9.008], [3.644, 4.426, 10.716], [1.189, 4.68, 7.998], [5.832, 3.13, 6.34], [1.728, 0.266, 12.126], [2.469, 7.542, 7.379], [9.342, 5.638, 5.451], [0.937, 6.68, 11.564], [3.326, 0.258, 11.856], [9.357, 4.074, 5.898], [6.7, 7.83, 8.364], [0.802, 9.751, 7.378], [1.098, 6.563, 9.938], [0.252, 5.694, 8.859], [4.373, 0.968, 5.8], [9.897, 6.681, 7.859], [2.63, 5.498, 5.916], [8.13, 6.72, 10.399], [3.447, 0.871, 8.801], [9.672, 9.968, 12.084], [0.648, 9.821, 9.931], [6.027, 2.689, 12.181], [10.018, 6.051, 12.014], [7.42, 2.819, 6.62], [1.883, 1.278, 8.618], [6.232, 1.048, 14.382], [0.444, 3.66, 5.81], [4.423, 2.023, 8.236], [1.805, 4.212, 6.541], [0.62, 0.262, 8.617], [8.352, 1.652, 12.146], [3.784, 10.035, 7.94], [9.432, 7.019, 6.319], [6.34, 7.835, 6.786], [3.745, 0.736, 10.38], [9.735, 4.786, 9.752], [6.718, 7.097, 9.766], [2.568, 3.406, 12.923], [8.34, 2.939, 5.212], [7.462, 1.465, 7.553], [4.403, 5.364, 13.134], [4.761, 3.137, 14.523], [5.314, 2.017, 13.478], [8.931, 5.444, 10.999], [3.185, 4.736, 12.264], [3.541, 6.37, 6.964], [8.438, 3.956, 7.296], [7.936, 0.046, 10.06], [2.795, 9.296, 5.642], [7.483, 2.85, 11.463], [5.598, 9.187, 6.222], [7.073, 9.842, 12.485], [0.24, 7.899, 5.775], [0.655, 9.695, 11.534], [7.777, 3.068, 22.77], [2.924, 1.94, 16.465], [4.395, 6.584, 20.185], [5.998, 4.241, 16.688], [7.776, 10.069, 22.771], [3.938, 1.314, 23.267], [4.622, 8.11, 18.52], [1.273, 6.563, 24.362], [7.821, 1.316, 24.727], [10.305, 6.565, 22.969], [10.304, 3.065, 22.971], [7.987, 2.711, 17.849], [2.568, 4.814, 24.739], [1.273, 3.063, 24.363], [3.89, 4.895, 21.149], [2.485, 3.559, 18.409], [7.772, 1.601, 19.378], [7.82, 4.815, 24.726], [6.528, 3.062, 24.357], [3.931, 8.315, 21.1], [9.19, 4.814, 23.255], [6.512, 5.764, 17.938], [2.616, 3.171, 14.895], [8.049, 10.338, 20.392], [0.127, 1.314, 24.783], [6.144, 10.054, 20.012], [8.7, 8.399, 21.138], [5.381, 1.313, 24.788], [7.096, 5.844, 14.711], [4.731, 2.845, 19.388], [1.274, 10.062, 24.363], [0.126, 4.815, 24.785], [2.527, 6.567, 22.781], [4.418, 5.414, 18.405], [10.105, 2.905, 20.404], [9.246, 4.793, 21.189], [4.458, 3.128, 17.543], [10.303, 10.063, 22.972], [6.938, 8.914, 14.873], [8.97, 3.837, 16.287], [5.051, 10.063, 22.976], [6.527, 6.562, 24.356], [2.568, 1.317, 24.74], [5.38, 8.312, 24.788], [1.016, 6.146, 20.968], [9.191, 1.314, 23.255], [10.046, 2.623, 18.44], [2.526, 3.068, 22.78], [7.778, 6.567, 22.77], [8.331, 6.525, 20.603], [7.858, 6.946, 17.186], [2.568, 8.316, 24.737], [3.94, 8.313, 23.266], [6.43, 6.558, 19.89], [1.561, 1.532, 18.106], [5.38, 4.813, 24.788], [7.82, 8.315, 24.725], [2.365, 6.558, 19.546], [3.069, 3.066, 20.537], [2.395, 5.595, 17.733], [0.126, 8.312, 24.785], [5.051, 3.063, 22.976], [9.382, 1.225, 21.198], [6.528, 10.062, 24.357], [9.191, 8.313, 23.255], [1.216, 4.264, 20.718], [2.974, 0.268, 18.7], [10.138, 6.732, 19.781], [5.052, 6.562, 22.974], [3.938, 4.813, 23.267], [2.526, 10.07, 22.781], [7.734, 4.459, 18.783], [3.293, 4.687, 16.008], [4.207, 10.133, 20.153], [9.467, 8.871, 16.223], [2.041, 5.866, 12.358], [9.973, 5.807, 15.076], [10.242, 4.576, 15.96], [6.276, 0.134, 16.08], [6.979, 8.56, 13.373], [0.52, 5.153, 17.173], [5.313, 5.261, 14.914], [8.982, 9.644, 18.639], [5.617, 7.845, 13.038], [3.846, 1.293, 21.198], [5.215, 6.933, 16.336], [9.399, 10.025, 17.214], [2.861, 7.464, 16.845], [3.794, 9.219, 11.959], [0.254, 0.248, 17.221], [5.97, 1.722, 17.18], [0.7, 3.604, 15.228], [8.214, 7.723, 13.227], [8.28, 0.528, 16.688], [4.291, 8.006, 17.017], [4.628, 9.376, 16.392], [8.505, 7.167, 15.357], [1.369, 1.875, 20.105]]}, "structure_after_r2SCAN": {"cell_angstrom": [10.5, 10.5, 30.0], "elements": "O O O O O O Si O Si Si Si O O O O O Si Si Si O O O O O O Si Si Si O O O Si O O O O Si O O O O Si O O O O Si Si O O Si Si O O Si O O O O O Si Si Si Si O O O Si O O O Si O O Hf O O Hf O Hf O O O Hf O Hf O O O O Hf O Hf Hf Hf Hf O O O O O O Hf O O O Hf O Hf O O O O Hf O O Hf Hf O O O Hf O O Hf O Hf O O O Hf Hf O O O Hf Hf O O O O Hf O O O Zr O O O P Zr P O Zr O O O O P O O O O O O O P O Zr O", "tags": "10111001101101000101001001100010000101111001000010001111001111100101010121112212222122111221211121121122211112112222121221122112211122122111222111111111111111111111111111", "positions_angstrom": [[7.626, 2.548, 9.874], [5.072, 6.774, 6.509], [5.878, 5.663, 9.706], [8.03, 4.29, 11.74], [1.087, 8.17, 11.98], [7.881, 7.636, 6.172], [1.552, 8.604, 6.515], [6.05, 8.217, 10.645], [4.256, 5.554, 9.8], [4.148, 9.952, 6.347], [8.288, 0.049, 11.652], [3.899, 6.905, 10.699], [2.979, 3.093, 6.416], [4.045, 1.027, 13.012], [3.766, 5.393, 8.239], [9.77, 1.144, 8.604], [4.413, 2.364, 6.648], [4.77, 7.968, 11.575], [8.202, 1.289, 9.008], [3.656, 4.366, 10.704], [1.189, 4.68, 7.998], [5.832, 3.13, 6.34], [1.73, 0.214, 12.115], [2.469, 7.542, 7.379], [9.342, 5.638, 5.451], [0.953, 6.628, 11.558], [3.326, 0.204, 11.838], [9.357, 4.074, 5.898], [6.7, 7.83, 8.364], [0.802, 9.751, 7.378], [1.105, 6.552, 9.927], [0.252, 5.694, 8.859], [4.373, 0.968, 5.8], [9.897, 6.681, 7.859], [2.63, 5.498, 5.916], [8.138, 6.667, 10.372], [3.447, 0.871, 8.801], [9.677, 9.884, 12.054], [0.662, 9.802, 9.915], [6.072, 2.549, 12.208], [10.028, 6.007, 12.0], [7.42, 2.819, 6.62], [1.883, 1.278, 8.618], [6.208, 0.883, 14.435], [0.444, 3.66, 5.81], [4.423, 2.023, 8.236], [1.805, 4.212, 6.541], [0.62, 0.262, 8.617], [8.41, 1.592, 12.129], [3.784, 10.035, 7.94], [9.432, 7.019, 6.319], [6.34, 7.835, 6.786], [3.747, 0.724, 10.374], [9.746, 4.761, 9.735], [6.725, 7.054, 9.753], [2.561, 3.32, 12.92], [8.34, 2.939, 5.212], [7.462, 1.465, 7.553], [4.405, 5.272, 13.12], [4.766, 3.004, 14.491], [5.349, 1.872, 13.502], [8.938, 5.399, 10.994], [3.184, 4.642, 12.27], [3.541, 6.37, 6.964], [8.438, 3.956, 7.296], [7.937, 0.029, 10.047], [2.795, 9.296, 5.642], [7.512, 2.789, 11.486], [5.598, 9.187, 6.222], [7.106, 9.768, 12.494], [0.24, 7.899, 5.775], [0.667, 9.64, 11.518], [7.763, 2.538, 22.797], [3.013, 1.687, 16.447], [4.4, 6.108, 20.236], [5.954, 4.024, 16.633], [7.762, 9.539, 22.798], [3.924, 0.784, 23.294], [4.631, 7.777, 18.58], [1.259, 6.033, 24.39], [7.806, 0.786, 24.755], [10.291, 6.035, 22.996], [10.29, 2.535, 22.998], [8.066, 2.378, 17.868], [2.554, 4.284, 24.766], [1.259, 2.533, 24.39], [3.831, 4.425, 21.172], [2.449, 3.25, 18.406], [8.026, 1.396, 19.522], [7.806, 4.285, 24.753], [6.514, 2.532, 24.384], [3.985, 7.852, 21.123], [9.176, 4.284, 23.282], [6.519, 5.48, 17.912], [2.635, 2.92, 14.886], [8.1, 9.843, 20.436], [0.113, 0.783, 24.81], [6.187, 9.783, 19.967], [8.628, 7.904, 21.121], [5.367, 0.782, 24.816], [7.054, 5.658, 14.604], [4.65, 2.428, 19.423], [1.26, 9.532, 24.39], [0.112, 4.284, 24.812], [2.513, 6.037, 22.808], [4.418, 5.032, 18.4], [9.978, 2.368, 20.4], [9.092, 4.185, 21.202], [4.465, 2.882, 17.61], [10.289, 9.533, 22.999], [6.931, 8.787, 14.87], [8.959, 3.499, 16.255], [5.037, 9.533, 23.003], [6.513, 6.032, 24.383], [2.554, 0.787, 24.767], [5.366, 7.782, 24.815], [1.096, 5.673, 21.025], [9.176, 0.784, 23.282], [10.118, 2.302, 18.379], [2.511, 2.538, 22.807], [7.764, 6.037, 22.797], [8.307, 5.968, 20.642], [7.878, 6.614, 17.102], [2.554, 7.786, 24.764], [3.926, 7.783, 23.293], [6.416, 6.146, 19.892], [1.595, 1.189, 18.075], [5.366, 4.283, 24.815], [7.806, 7.785, 24.752], [2.378, 6.148, 19.568], [2.995, 2.577, 20.6], [2.354, 5.263, 17.736], [0.112, 7.782, 24.812], [5.037, 2.533, 23.003], [9.474, 0.618, 21.248], [6.513, 9.532, 24.384], [9.177, 7.783, 23.282], [1.134, 3.793, 20.8], [3.001, -0.089, 18.684], [10.142, 6.199, 19.91], [5.038, 6.032, 23.001], [3.924, 4.283, 23.294], [2.511, 9.539, 22.808], [7.746, 4.164, 18.721], [3.236, 4.457, 15.976], [4.229, 9.683, 20.124], [9.452, 8.58, 16.168], [2.048, 5.785, 12.321], [9.928, 5.456, 15.01], [10.224, 4.253, 15.93], [6.252, -0.081, 16.135], [6.99, 8.47, 13.374], [0.479, 4.88, 17.129], [5.279, 5.084, 14.923], [8.991, 9.272, 18.613], [5.604, 7.804, 13.029], [3.804, 0.792, 21.215], [5.214, 6.698, 16.367], [9.405, 9.696, 17.201], [2.86, 7.193, 16.902], [3.796, 9.17, 11.9], [0.263, -0.095, 17.204], [6.074, 1.517, 17.245], [0.706, 3.281, 15.229], [8.198, 7.607, 13.195], [8.281, 0.227, 16.729], [4.28, 7.738, 17.081], [4.637, 9.123, 16.485], [8.515, 6.874, 15.292], [1.333, 1.438, 20.06]]}, "run_times": ["melt and quench of 2 cells with the learned potential PET-MAD, 64 runs (170 atoms): 2,089 to 5,265 s each on 4 vCPUs (AMD EPYC, Intel Xeon).", "r²SCAN relaxation, 128 runs (170 atoms): 126 to 1,198 s each on 16 vCPUs (AMD EPYC, Intel Xeon).", "HSE06 single point, 4 runs (170 atoms): 763 to 935 s each on 16 vCPUs (Intel Xeon)."]}